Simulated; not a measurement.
{"series": "Capture at the levels of B_Hf in monoclinic HfO₂", "what_changes": "the charge", "about": "These values are gathered from the members' own records, and the series may have further members that aren't given here. A pair of members is compared in the methods that have both. The methods disagree on it if two put it in opposite orders, each by more than any stated margin, and it's otherwise too close to tell if one is within that margin. Signs are counted likewise. A percentage is null where the mean size is within the margin. Agreement between methods doesn't show that they're right.", "quantities": [{"quantity": "the level above the valence band, in eV", "methods_and_checks": ["DFT, in supercells of 120 to 224 sites, with the screened hybrid HSE06, r²SCAN with 1/ε∞ of exact exchange (DD-r²SCAN), the middle-range hybrid HISS and plain r²SCAN. Each has its own band edges and its own curves, along the line between the two charges' minima. A small v is a vacancy. HSE06's levels passed their lab check, missing 55 measured ones, mostly in Si, Ge and GaN, by 0.13 eV on average (10% of the gap), while HISS's and r²SCAN's failed it. HSE06's differences within a host missed by 0.14 eV, nearly their own mean size, its only three in oxides were about 0.4 eV too shallow, and no gate oxide or silicon nitride was checked."], "members": [{"member": "(+1/0)", "note": "Its own record has further notes. In B_Hf(+1), B has left its site. In B_Hf(0), B has left its site.", "HSE06": 0.46, "DD-r²SCAN": 0.95}, {"member": "(0/-1)", "note": "Its own record has further notes. In B_Hf(0), B has left its site. In B_Hf(-1), B has left its site.", "HSE06": 0.87, "DD-r²SCAN": 1.33, "HISS": 1.36, "r²SCAN": 0.21}]}, {"quantity": "the mean of the two charges' relaxation energies, in eV", "methods_and_checks": ["DFT, in supercells of 120 to 224 sites, with the screened hybrid HSE06, r²SCAN with 1/ε∞ of exact exchange (DD-r²SCAN), the middle-range hybrid HISS and plain r²SCAN. Each has its own band edges and its own curves, along the line between the two charges' minima. A small v is a vacancy. These missed their lab check: 20 in HSE06, mostly in GaN, were too large by 0.17 eV on average (53% of their mean), as an offset and not a factor, though changes within a host were good to 28%."], "members": [{"member": "(+1/0)", "note": "Its own record has further notes. In B_Hf(+1), B has left its site. In B_Hf(0), B has left its site. HSE06's and DD-r²SCAN's rest on an extended curve.", "HSE06": 1.23, "DD-r²SCAN": 1.31, "HISS": 1.43}, {"member": "(0/-1)", "note": "Its own record has further notes. In B_Hf(0), B has left its site. In B_Hf(-1), B has left its site. HSE06's, DD-r²SCAN's and r²SCAN's rest on an extended curve.", "HSE06": 1.33, "DD-r²SCAN": 1.39, "HISS": 1.47}]}, {"quantity": "the classical barrier to capturing a hole, in eV, where the level is in the gap and the curves give one under 2.5", "methods_and_checks": ["DFT, in supercells of 120 to 224 sites, with the screened hybrid HSE06, r²SCAN with 1/ε∞ of exact exchange (DD-r²SCAN), the middle-range hybrid HISS and plain r²SCAN. Each has its own band edges and its own curves, along the line between the two charges' minima. A small v is a vacancy. These missed their lab check: half of 16 in HSE06 were 0.12 to 2.3 eV where the measured activation energy is under 0.09, so a high one doesn't show that the real capture is slow."], "members": [{"member": "(+1/0)", "note": "Its own record has further notes. In B_Hf(+1), B has left its site. In B_Hf(0), B has left its site. HSE06's and DD-r²SCAN's rest on an extended curve.", "DD-r²SCAN": 0.02, "HISS": 0.03}, {"member": "(0/-1)", "note": "Its own record has further notes. In B_Hf(0), B has left its site. In B_Hf(-1), B has left its site. HSE06's, DD-r²SCAN's and r²SCAN's rest on an extended curve.", "HSE06": 0.02, "DD-r²SCAN": 0.0, "HISS": 0.0}]}]}